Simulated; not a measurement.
{"formula": "K3VO3S", "space_group": "P2_1/m", "property": "point defect", "of": {"defect": "N on S's site"}, "method": {"name": "r²SCAN supercell at one k-point, searched from several starting structures in PBEsol, corrected for its size, and set against HSE06's band edges", "program": "VASP 6.6.1, with our DFT code for the band edges and the permittivity, and pydefect 0.10.1 for the correction", "known_error": "Twenty-four acceptors' levels were 0.26 eV from measured ones on average, and mostly too deep; formation energies were 0.5 eV off for Schottky and Frenkel pairs, nearly all in halides, and a like calculation of neutral oxygen vacancies was 0.8 eV off."}, "notes": ["Charges from +1 to −1 were calculated, in a supercell of 64 atoms whose images lie 11.3 Å apart. There, at one mean-value k-point, away from Γ, VASP relaxed ten defect structures with PBEsol, and then, with r²SCAN, the best at each charge that the defect held. A relaxation stops, often at its first step in the second functional, once it is predicted to gain under 4 meV more in the first or 8 meV in the second, and that gain is counted. One that runs out of steps may have up to 50 meV left. The size correction (after Kumagai and Oba) uses a static permittivity of 5.9 to 7.6 by axis.", "N₂ and O₂ are taken as no richer than at 1000 K and 1 bar, and all else is at 0 K.", "Each charge's spin was chosen at a k-point that splits degenerate levels, and in PBEsol unless another came close there, so a higher one may be the true one. Only the nearest neighbours are listed, so longer bonds may be left out. In such a compound of V, HSE06's gap may be too wide as well as too narrow, and the levels' depths err with it. The edges' error also passes into the formation energies of charged states, and of those with a shallow or localised carrier.", "The remaining notes are on the crystal's structure and ground state.", "In a chromate or an alkali metal's vanadate, the gap in r²SCAN can be too wide, as four were by 15 to 23% in our tests."], "values": {"host_band_gap_eV": 4.34, "stable_charges": [1, 0, -1], "transition_levels": [{"charges": "+1/0", "above_valence_band_eV": 0.74, "below_conduction_band_eV": 3.59}, {"charges": "0/-1", "above_valence_band_eV": 2.21, "below_conduction_band_eV": 2.12}], "formation_energy_with_fermi_level_at_valence_band_top_eV": {"+1": 1.89, "0": 2.63, "-1": 4.84}, "formation_energy_with_fermi_level_in_mid_gap_eV": 2.63, "growth_for_these_energies": {"favours_the_defect": "most", "chemical_potentials_from_elements_at_0_K_eV": {"N": -1.03, "S": -2.06}, "in_equilibrium_with": ["N₂ gas at 1000 K and 1 bar", "solid K₃VO₄ (structure by analogy)", "solid K₂S from the Materials Project", "solid VN from the Materials Project"]}, "unpaired_electrons": {"+1": 2, "0": 1, "-1": 0}, "capture_of_a_carrier": {"charge_before": -1, "captures": "hole", "zero_phonon_line_eV": 2.21, "relaxation_energy_eV": 0.94, "mean_phonon_energy_meV": 68, "huang_rhys_factor": 14.0, "classical_barrier_to_nonradiative_capture_eV": 0.43, "emission_peak_if_radiative_eV": 1.27, "emission_width_at_300_K_eV": 0.64}}, "structure": {"cell": {"a": 6.595, "b": 5.872, "c": 8.77, "beta": 103.12}, "sites": [["K", "2e", 0.1865, 0.25, 0.0313], ["K", "2e", 0.2551, 0.25, 0.4996], ["K", "2e", 0.7194, 0.25, 0.223], ["V", "2e", 0.8019, 0.25, 0.709], ["O", "2e", 0.6891, 0.25, 0.5157], ["O", "4f", 0.0485, 0.5161, 0.2425], ["S", "2e", 0.5556, 0.25, 0.8475]], "relaxed_in": "r²SCAN", "starting_structure": "a calculated one from the Materials Project"}, "ground_state": {"method": "r²SCAN", "program": "our DFT code", "energy_above_hull_meV_per_atom": 0, "magnetic_order": "none"}, "notes_on_the_results": {"notes": ["Aligned by the mean electrostatic potential, HSE06's valence-band top lies 0.43 eV below r²SCAN's, and its conduction-band bottom 0.52 eV above r²SCAN's, whose gap is 3.39 eV with the supercell's settings. Unless it is said below, a deep level stays put while those edges move, so its depth changes by that edge's shift.", "At a charge of −1, it has 1 V at 1.73 Å and 2 K at 3.04 to 3.22 Å, where S had 1 V at 2.24 Å and 2 K at 3.22 Å. At a charge of 0, with one unpaired electron and 67% of the atoms' spin on one N, it has 1 V at 1.84 Å and 2 K at 3.14 to 3.23 Å, where S had 1 V at 2.24 Å and 2 K at 3.22 Å. At a charge of +1, with two unpaired electrons and 68% of the atoms' spin on one N, it has 1 V at 1.96 Å and 2 K at 3.33 Å, where S had 1 V at 2.24 Å and 2 K at 3.22 Å.", "At a charge of −1 the defect can capture a hole from the valence-band top, which frees 2.21 eV. The atoms then move, by 3.3 amu^½ Å in mass-weighted distance, and give 0.94 eV to phonons, so the emission peaks at 1.27 eV. Of that relaxation, 0.37 eV is the correction for the cell's size, mostly for the ions' polarisation beyond it. The motion and its forces are only those within the cell. By the forces that set off that motion, the phonons' mean energy is 68 meV, and so the Huang–Rhys factor is 14. That makes the band 0.59 eV wide at half its height in the cold, and 0.64 eV at 300 K. The two states' parabolas cross 0.43 eV up, which is the classical barrier to capture without light. Any error in HSE06's gap passes into these energies. Stiff modes rule the phonons' mean energy, so the Huang–Rhys factor is a lower bound. The hole is taken from its band's edge, though by this method it first traps itself in this crystal, by 0.51 eV, which would lower the zero-phonon line by as much. In our tests in GaN, this method's emission peaks were 0.15 to 0.9 eV too low."]}, "run_times": {"this_property": ["Our DFT code, r²SCAN single point (16 atoms, 36 k-points): 10 s on 4 vCPUs (Intel Xeon).", "Our DFT code, HSE06 single point with band energies (16 atoms, 18 k-points, bands at 3 k-points): 74 s on 16 vCPUs (AMD EPYC).", "Our DFT code, r²SCAN single point with band energies (16 atoms, 75 k-points, bands at 4 k-points): 15 s on 4 vCPUs (Intel Xeon).", "Our DFT code, r²SCAN DFPT Γ-point phonons, permittivity and Born charges with their ground state (16 atoms, 36 k-points, further k-points of its own for the field's response): 24 s on 16 vCPUs (AMD EPYC).", "pydefect, finite-size charge corrections, 10 runs: 2 to 3 s each on 4 vCPUs (Intel Xeon), summing to 22 s.", "Its runs, timed or not, include those on the perfect crystal, and any on an element, but not those behind its hull of competing phases."]}}